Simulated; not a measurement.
{"formula": "LaMg2PtIn", "space_group": "I4mm", "property": "Bader charges", "method": {"name": "r²SCAN, with Bader's analysis of the density", "program": "our DFT code", "known_error": "In our tests on over 100 crystals, our DFT code's and VASP's mean charges of an element differed by 0.01 e in the median, and by about 0.3 e at most, in perchlorates, where our DFT code's match a calculation with all the electrons."}, "notes": ["A Bader charge is not an oxidation state: in a salt it's usually smaller, and in an alloy it also counts how the atoms share the space.", "Our own script averages the atoms' charges, and gives any maximum of the density on a bond between two like atoms of a non-metal or metalloid to those atoms.", "Electrons between the atoms, as in an electride, count as an atom's unless the density has a maximum there.", "The values leave out spin–orbit coupling."], "structure": {"cell": {"a": 4.253, "c": 13.238}, "sites": [["La", "2a", 0, 0, 0], ["Mg", "4b", 0, 0.5, 0.2179], ["Pt", "2a", 0, 0, 0.5864], ["In", "2a", 0, 0, 0.3759]], "relaxed_in": "r²SCAN", "starting_structure": "a calculated one from the Open Quantum Materials Database"}, "values": {"mean_charges_e": {"La": 1.53, "Mg": 1.42, "Pt": -2.75, "In": -1.62}, "mean_basin_volumes_Å3": {"La": 23.8, "Mg": 7.9, "Pt": 39.2, "In": 41.0}}, "ground_state": {"method": "r²SCAN", "program": "our DFT code", "energy_above_hull_meV_per_atom": 62, "magnetic_order": "none"}, "run_times": {"this_property": ["Our DFT code, r²SCAN single point with Bader charges (5 atoms, 800 k-points): 21 s on 4 vCPUs (AMD EPYC)."]}}